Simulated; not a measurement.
{"formula": "Sn6SiO8", "space_group": "F-43m", "property": "large polarons", "method": {"name": "r²SCAN, by Fröhlich's model and Feynman's solution of it, from the band masses, the Born charges and the vibrations at Γ", "program": "dft", "known_error": "In our tests on six simple semiconductors and halides, the electrons' coupling lay within 20% of the value that follows from measurements in five (listed by Devreese, arXiv:cond-mat/0004497) and was half of it in CuCl (whose measured phonon we took from memory), and holes, edges of d or f bands and compounds of Pb, Bi or Po weren't tested."}, "notes": ["Spin–orbit coupling is left out. Where the edge is made of the p, d or f levels of Sn, it can change a mass severalfold, and the other values change with the mass.", "Masses are in electron masses, at the polar phonons' energy from each band edge, and α is the Fröhlich coupling. The model leaves out short-range forces, which can trap a carrier whatever its α.", "The remaining notes are on the crystal's structure and ground state.", "The gap in r²SCAN is typically 20 to 30% too narrow, by our tests."], "caution": "Some of these results are doubtful; see the notes after them.", "structure": {"cell": {"a": 10.359}, "sites": [["Sn", "24f", 0.241, 0, 0], ["Si", "4c", 0.25, 0.25, 0.25], ["O", "16e", 0.158, 0.158, 0.158], ["O", "16e", 0.8965, 0.8965, 0.8965]], "relaxed_in": "r²SCAN", "starting_structure": "a calculated one from the Open Quantum Materials Database"}, "values": {"electron_frohlich_coupling": null, "electron_polaron_binding_meV": null, "electron_polaron_mass_m_e": null, "hole_frohlich_coupling": null, "hole_polaron_binding_meV": null, "hole_polaron_mass_m_e": null, "mean_longitudinal_polar_phonon_meV": null}, "ground_state": {"method": "r²SCAN", "program": "dft", "energy_above_hull_meV_per_atom": 54, "magnetic_order": "none"}, "notes_on_the_results": {"notes": ["A vibration at Γ is imaginary, at 89i cm⁻¹, so the crystal would distort. That vibration's kinetic energy is 57% Sn and 43% O.", "ε∞ is 5.02. What follows is for the undistorted crystal, and leaves out any vibration that stays imaginary with the long wave's own field. By the others, 1/ε∞ − 1/ε₀, as a mean over directions, is 0.129. The longitudinal polar modes that screen most lie between 16 and 107 meV. One mean stands for them only roughly. Of all this, only ε∞ counts as a value.", "Electrons, at L: the conductivity mass is 0.48, and α uses ⟨√m⟩² = 0.48. Summed over the polar modes, α is 1.63, and with a mean phonon of 46 meV the length √(ħ/2mω) is 13.2 Å. The polaron is bound by 75.8 meV, and its mass is 0.65. None of these numbers for the electrons counts as a value, since the crystal would distort.", "Holes, at X: the conductivity mass is 1.6, and α uses ⟨√m⟩² = 1.8. Summed over the polar modes, α is 3.18, and with a mean phonon of 46 meV the length √(ħ/2mω) is 6.8 Å. The polaron is bound by 151 meV, and its mass is 3.9. With the band's anisotropy, the coupling is taken to add to the polaron's mass as α = 3.90 would in a round band. By direction and band, the masses run from about 1.1 to 6.6 or more, so one mass stands for them only roughly. None of these numbers for the holes counts as a value, since the crystal would distort.", "The remaining notes are on the crystal's structure and ground state.", "Another structure of this formula, a measured one (COD 9010609) in space group P6_3mc, lies 9 meV per atom below the crystal."]}, "run_times": {"this_property": ["r²SCAN DFPT Γ-point phonons, permittivity and Born charges with their ground state (15 atoms, 4×4×4 k-mesh, 6×6×6 k-mesh for the field's response in a reduced basis): 5.6 min on 16 vCPUs (Intel Xeon).", "r²SCAN single point with band energies (15 atoms, 4×4×4 k-mesh, bands at 42 k-points): 34 s on 4 vCPUs (Intel Xeon).", "r²SCAN single point with band energies (15 atoms, 4×4×4 k-mesh, bands at 56 k-points): 16 s on 16 vCPUs (AMD EPYC).", "Together these used 96 vCPU-minutes."]}}